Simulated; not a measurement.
{"formula": "BiPCl", "space_group": "C2/m", "property": "refractive index and optical absorption", "method": {"name": "r²SCAN with spin–orbit coupling, by independent particles, with the shift that would give HSE06's gap without the coupling, and without excitons, local fields or phonons", "program": "dft", "known_error": "In our tests it missed 15 measured gaps of compounds of Tl, Pb or Bi by 0.4 eV on average, mostly too low, and eight refractive indices were 4% too high."}, "notes": ["Each transition is smeared by 0.1 eV, which limits how well an onset is placed.", "Local fields would lower the index and the absorption most for light polarised perpendicular to its layers. In our tests on four layered semiconductors, that index less the one within the layers was 0.2 to 0.6 too high, so a large birefringence may be half the real one, and a small one many times too small or of the wrong sign.", "The remaining notes are on the crystal's structure and ground state.", "Without spin–orbit coupling, the gap in r²SCAN+rVV10 of a compound of Pb, Bi or Po can be far wider than the real one, as it is in PbTe and Bi₂Te₃.", "With spin–orbit coupling a gap in r²SCAN+rVV10 is usually too narrow, so it needn't be nearer the real one than the gap without."], "caution": "Some of these results are doubtful; see the notes after them.", "structure": {"cell": {"a": 9.558, "b": 4.172, "c": 8.039, "beta": 96.5}, "sites": [["Bi", "4i", 0.1736, 0, 0.2716], ["P", "4i", 0.3932, 0, 0.5292], ["Cl", "4i", 0.1279, 0, 0.8466]], "relaxed_in": "r²SCAN+rVV10", "starting_structure": "a calculated one from the Alexandria database"}, "values": {"refractive_index_at_long_wavelengths": 3.28, "electronic_permittivity": 10.8, "refractive_index_at_589_nm": 4.05, "refractive_index_at_589_nm_by_polarisation": {"nearly perpendicular to the ab plane": 3.37, "along b": 4.25, "at 5° from a": 4.46}, "birefringence_at_long_wavelengths": 0.592, "birefringence_at_589_nm": 1.093, "abbe_number": null, "onset_of_direct_absorption_at_1_per_μm_eV": 1.15, "onset_above_band_gap_eV": 0.75, "onset_of_direct_absorption_at_10_per_μm_eV": 1.9, "direct_absorption_at_589_nm_per_μm": 14, "efficiency_of_an_ideal_solar_cell_0.5_μm_thick_by_direct_absorption_percent": 5.6}, "ground_state": {"method": "r²SCAN+rVV10", "program": "dft", "energy_above_hull_meV_per_atom": 0, "magnetic_order": "none"}, "notes_on_the_results": {"notes": ["Every transition is moved up by 0.24 eV, which without the coupling would make the least direct gap 1.23 eV, as in HSE06. The coupling narrows r²SCAN's least direct gap by 0.12 eV, to 0.87 eV, which the shift makes 1.11 eV. It narrows r²SCAN's band gap by 0.64 eV, and the same change turns the 1.04 eV in HSE06 into 0.40 eV.", "The absorption at 589 nm is rough: near that height above the edge, a sum on this k-mesh without the coupling is up to 40% off the converged absorption. The absorption that is given below without the coupling is the converged one.", "Some polarisation reaches 1 per μm at 1.12 eV, and at 1.37 eV all of them do, a spread of 0.25 eV. The first polarisation lies along b and the last at 24° from c, 90° apart.", "Up to 8 eV, the mean ε₂, smoothed by 0.1 eV, has peaks of 13 at 2.5 eV and 13 at 4.4 eV.", "Light of 589 nm lies above the direct gap, so the index there is the real part of a complex one, which we haven't tested and which can change fast with the wavelength. The mean index doesn't rise from 656 nm to 486, where it is 3.88 and 3.66, so it has no Abbe number.", "Sunlight (AM1.5G) offers 66.9 mA/cm² above the band gap of 0.40 eV, of which a film 500 nm thick on a mirror, with no reflection at its front, absorbs 41.5 by direct transitions. With only the radiative loss of a perfect absorber with that gap, a film's efficiency would be 5.6%. With so indirect a gap a real film also absorbs with a phonon's help, as silicon does, and could be far more efficient.", "Without the coupling, by the same functional and shift, absorption would reach 1 per μm at 1.50 eV, which is 0.46 eV above its band gap of 1.04 eV; the spread between polarisations would be 0.81 eV; at 589 nm the absorption would be 1.9 per μm and the index 3.73; a film's efficiency would be 19.7%."]}, "run_times": {"this_property": ["r²SCAN single point, 2 runs (6 atoms): 7 s (72 k-points) and 11 s (240 k-points) on 4 vCPUs (Intel Xeon).", "r²SCAN single point with band energies (6 atoms, 160 k-points, bands at 238 k-points): 13 s on 16 vCPUs (Intel Xeon).", "r²SCAN single point with band energies (6 atoms, 160 k-points, bands at 31 k-points): 14 s on 4 vCPUs (Intel Xeon).", "HSE06 single point with band energies (6 atoms, 98 k-points, bands at 6 k-points): 8 s on 16 vCPUs (AMD EPYC).", "r²SCAN+SOC single point with band energies (6 atoms, 98 k-points, with a search for the band edges over many further k-points): 13 s on 16 vCPUs (Intel Xeon).", "r²SCAN+SOC ground state and band symmetries (6 atoms, 144 k-points): 22 s on 16 vCPUs (AMD EPYC).", "r²SCAN+SOC single point with independent-particle optics (6 atoms, 192 k-points, 5,184-point k-mesh for the optics, 114 bands): 10 min on 16 vCPUs (Intel Xeon).", "r²SCAN single point with independent-particle optics (6 atoms, 192 k-points, 5,184-point k-mesh for the optics, 57 bands): 65 s on 16 vCPUs (Intel Xeon).", "r²SCAN single point with independent-particle optics (6 atoms, 225 k-points, 57 bands, k·p interpolation between the k-points): 53 s on 4 vCPUs (Intel Xeon).", "Together these used 3.4 vCPU-hours."]}}